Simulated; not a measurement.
{"formula": "HfTe", "space_group": "P-6m2", "property": "band gap", "method": {"name": "HSE06, without phonons or spin–orbit coupling, but for the values that name the coupling", "program": "dft", "known_error": "In our tests HSE06 closed several narrow gaps, of up to 0.3 eV, and an optical one of 0.75 eV. A zero can also be false where the real crystal has a lower symmetry."}, "notes": ["The calculation keeps the crystal's symmetry, so it could miss a gap that needs orbitals or charges to order, or atoms to pair."], "caution": "The crystal's structure or ground state is in some doubt; see the notes after the results.", "structure": {"cell": {"a": 3.75, "c": 3.851}, "sites": [["Hf", "1a", 0, 0, 0], ["Te", "1d", "1/3", "2/3", 0.5]], "relaxed_in": "r²SCAN", "starting_structure": "a calculated one from the Alexandria database"}, "values": {"band_gap_eV": 0.0, "band_gap_with_spin_orbit_eV": 0.0}, "ground_state": {"method": "r²SCAN", "program": "dft", "energy_above_hull_meV_per_atom": 42, "band_gap_eV": 0.0, "band_gap_with_spin_orbit_eV": 0.0, "magnetic_order": "none"}, "notes_on_the_results": {"notes": ["The valence and conduction bands overlap, by at least 0.14 eV.", "When HSE06 is made self-consistent with spin–orbit coupling, any gap is still under 0.05 eV.", "The remaining notes are on the crystal's structure and ground state.", "Another structure of this formula, one from Alexandria in space group P4/nmm, lies 14 meV per atom below the crystal.", "Spin–orbit coupling takes the ground state's density of states at the Fermi level from 0.09 to 0.11 per eV per atom."]}, "run_times": {"this_property": ["HSE06 single point with band energies (2 atoms, 7×7×7 k-mesh, bands at 7 k-points): 84 s on 16 vCPUs (AMD EPYC).", "HSE06+SOC single point with band energies (2 atoms, 7×7×7 k-mesh, bands at 2 k-points): 73 s on 16 vCPUs (AMD EPYC).", "Together these used 42 vCPU-minutes."]}}